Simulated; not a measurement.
{"formula": "CuSeO3·2H2O", "space_group": "P2_12_12_1", "property": "dielectric response", "method": {"name": "r²SCAN finite displacements for the vibrations and the Born charges, by forces and Berry phases, and HSE06 perturbation theory for the electronic permittivity, at 0 K, in its magnetic order", "program": "dft", "known_error": "In our tests of this method on magnetic insulators in which HSE06 gave a value, most of them with a U, the electronic permittivity was typically 5% from the measured one (12 crystals, whose mean errors reached 10%), and the static one typically 7% (15, many measured at room temperature, whose mean errors reached 21%), but no tested crystal was molecular or hydrogen-bonded."}, "notes": ["Perturbation theory here doesn't take r²SCAN with spin, so the electronic permittivity is HSE06's, on the same structure.", "Harmonic stretches of bonds to H lie several per cent above the real ones.", "Any group that turns in the real crystal, and would add to the static permittivity, is held here in one orientation.", "The indices and the reflectance, at normal incidence, hold well below the gap and above the vibrations, and the polarisability is by Clausius and Mossotti's relation. A single permittivity is a mean over directions, and the single index and the reflectance follow from the mean electronic permittivity. The principal indices are listed lowest first, and the birefringence is their spread.", "Tensors have x along a and y in the plane of a and b, and a Born tensor is that of the atom at its site's listed position, with a row for each direction of the field. An element's sites are numbered in the structure's order.", "The listed frequencies are harmonic, at Γ and transverse, with each degenerate set given once. Stability away from Γ wasn't calculated.", "The static permittivity is for a cell that keeps its shape, so it leaves out any part from a piezoelectric strain.", "The remaining notes are on the crystal's structure and ground state.", "r²SCAN can choose the wrong magnetic order, or give one to a crystal that really has none."], "caution": "The crystal's structure or ground state is in some doubt; see the notes after the results.", "structure": {"cell": {"a": 6.604, "b": 7.367, "c": 9.175}, "sites": [["Cu", "4a", 0.2275, 0.0381, 0.0971], ["H", "4a", 0.0103, 0.449, 0.1576], ["H", "4a", 0.0691, 0.6476, 0.1809], ["H", "4a", 0.121, 0.3158, 0.9439], ["H", "4a", 0.1904, 0.624, 0.541], ["Se", "4a", 0.0223, 0.7911, 0.8597], ["O", "4a", 0.0018, 0.9793, 0.9685], ["O", "4a", 0.019, 0.8915, 0.6903], ["O", "4a", 0.0463, 0.064, 0.3102], ["O", "4a", 0.188, 0.2958, 0.0399], ["O", "4a", 0.223, 0.2176, 0.6382]], "relaxed_in": "r²SCAN", "starting_structure": "a measured one from the Crystallography Open Database"}, "values": {"static_permittivity": 5.31, "electronic_permittivity": 2.9, "ionic_permittivity": 2.41, "refractive_index": 1.7, "principal_refractive_indices": [1.691, 1.707, 1.715], "birefringence": 0.024, "reflectance_below_the_gap": 0.068, "electronic_polarisability_Å3_per_formula_unit": 10.3, "static_permittivity_tensor": [[4.56, 0, 0], [0, 5.04, 0], [0, 0, 6.33]], "electronic_permittivity_tensor": [[2.86, 0, 0], [0, 2.94, 0], [0, 0, 2.91]], "born_charges_e": [{"site": "Cu", "mean": 1.98, "tensor": [[1.8, -0.18, 0.44], [0.2, 2.25, 0.01], [0.71, 0.05, 1.88]]}, {"site": "H1", "mean": 0.51, "tensor": [[0.44, -0.18, -0.15], [-0.16, 0.59, 0.14], [-0.07, 0.13, 0.49]]}, {"site": "H2", "mean": 0.63, "tensor": [[0.97, 0.59, -0.12], [0.36, 0.55, -0.08], [-0.06, -0.08, 0.35]]}, {"site": "H3", "mean": 0.75, "tensor": [[0.69, -0.16, 0.62], [-0.23, 0.35, -0.35], [0.67, -0.22, 1.22]]}, {"site": "H4", "mean": 0.73, "tensor": [[1.0, 0.59, -0.07], [0.85, 0.92, -0.02], [-0.13, -0.07, 0.26]]}, {"site": "Se", "mean": 2.75, "tensor": [[2.19, 1.14, 0.09], [1.02, 2.62, -0.1], [-0.22, 0.4, 3.43]]}, {"site": "O1", "mean": -1.6, "tensor": [[-1.26, -0.33, -0.66], [0.3, -1.83, -0.5], [-0.15, -1.18, -1.71]]}, {"site": "O2", "mean": -1.66, "tensor": [[-1.02, -0.37, 0.22], [-0.32, -1.3, 0.55], [-0.08, 0.76, -2.66]]}, {"site": "O3", "mean": -1.16, "tensor": [[-1.3, 0.23, 0.28], [0.13, -0.99, -0.11], [0.14, 0, -1.18]]}, {"site": "O4", "mean": -1.34, "tensor": [[-1.26, -0.01, -0.32], [-0.16, -1.58, 0.21], [-0.4, 0.14, -1.19]]}, {"site": "O5", "mean": -1.58, "tensor": [[-2.25, 0.38, 0.02], [1.07, -1.58, -0.21], [0.23, -0.1, -0.89]]}], "infrared_active_frequencies_cm-1": [72, 84, 96, 97, 112, 114, 114, 119, 127, 127, 134, 138, 140, 152, 156, 157, 162, 181, 185, 188, 203, 204, 213, 213, 216, 226, 230, 234, 246, 257, 276, 281, 282, 290, 290, 305, 345, 352, 354, 368, 397, 397, 423, 429, 434, 464, 485, 487, 514, 516, 533, 565, 568, 569, 602, 628, 633, 666, 666, 687, 714, 715, 722, 754, 757, 759, 787, 788, 794, 802, 811, 814, 966, 966, 972, 986, 990, 991, 1637, 1640, 1661, 1669, 1672, 1695, 3069, 3085, 3093, 3097, 3113, 3119, 3360, 3362, 3364, 3622, 3627, 3631], "permittivity_that_each_adds": [0.0, 0.0, 0.0, 0.03, 0.0, 0.02, 0.02, 0.03, 0.02, 0.0, 0.09, 0.0, 0.26, 0.0, 0.0, 0.03, 0.0, 0.05, 0.0, 0.01, 0.04, 0.06, 0.0, 0.02, 0.0, 0.0, 0.0, 0.01, 0.0, 0.23, 0.04, 0.01, 0.07, 0.01, 0.01, 0.0, 0.06, 0.08, 0.02, 0.0, 0.0, 0.03, 0.03, 0.04, 0.01, 0.02, 0.0, 0.0, 0.0, 0.01, 0.03, 0.0, 0.07, 0.08, 0.0, 0.03, 0.02, 0.02, 0.34, 0.08, 0.0, 0.0, 0.08, 0.02, 0.0, 0.02, 0.02, 0.01, 0.02, 0.0, 0.0, 0.0, 0.0, 0.0, 0.02, 0.0, 0.03, 0.0, 0.0, 0.0, 0.0, 0.01, 0.0, 0.0, 0.02, 0.03, 0.0, 0.01, 0.01, 0.01, 0.01, 0.02, 0.0, 0.01, 0.0, 0.0], "other_optical_frequencies_cm-1": [65, 78, 108, 127, 134, 150, 179, 186, 206, 229, 250, 259, 291, 317, 374, 435, 477, 525, 551, 616, 662, 681, 759, 769, 802, 970, 979, 1661, 1693, 3064, 3101, 3356, 3624], "highest_polar_longitudinal_frequency_cm-1": 3635}, "measured": ["Measured: refractive index 1.732 (chalcomenite, at 589 nm)."], "ground_state": {"method": "r²SCAN", "program": "dft", "energy_above_hull_meV_per_atom": 0, "magnetic_order": "antiferromagnetic"}, "notes_on_the_results": {"notes": ["Of the 2.41 that the ions add to the mean permittivity, 0.34 comes from the vibration at 666 cm⁻¹ (kinetic energy 82% O and 16% Se), 0.26 from that at 140 cm⁻¹ (84% O) and 0.23 from that at 257 cm⁻¹ (81% O). The polar vibrations' mean frequency, weighted by what each adds and taken over inverse squares, is 248 cm⁻¹. That leaves out those under 119 cm⁻¹, which together add only 0.08.", "The lowest optical vibration's kinetic energy is 44% Cu, 34% O and 21% Se, and the highest one's 94% H.", "For comparison, the crystal was relaxed again and calculated wholly in PBEsol, with a U of 7 eV on Cu. Its volume there is 2.3% smaller. Its gap on the k-mesh is then 2.14 eV. That gives a mean electronic permittivity of 3.48 and a static one of 6.22, with the lowest vibration at 69 cm⁻¹. That relaxation, and any run in PBEsol with phonons or Berry phases, count in this record's times, but not in its values.", "The remaining notes are on the crystal's structure and ground state.", "Without a U, the gap in r²SCAN of a compound with moments on an open d shell can be several times too narrow."]}, "run_times": {"this_property": ["r²SCAN finite-difference Γ-point phonons with their ground state (44 atoms, 36 k-points, spin-polarised): 73 min on 16 vCPUs (Intel Xeon).", "r²SCAN single point with Berry-phase polarisation, 67 runs (44 atoms, 80 k-points, spin-polarised): 51 s to 2.6 min each on 16 vCPUs, summing to 1.8 h.", "HSE06 single point (44 atoms, 12 k-points, spin-polarised): 2.4 min on 16 vCPUs (Intel Xeon).", "HSE06 DFPT permittivity and Born charges with their ground state (44 atoms, 12 k-points, further k-points of its own for the field's response, spin-polarised): 17 min on 32 vCPUs (Intel Xeon).", "PBEsol+U single point, 3 runs (44 atoms, spin-polarised): from 18 s (24 k-points) to 58 s (96 k-points) on 16 vCPUs (Intel Xeon), summing to 99 s.", "PBEsol+U search for the lowest filling of the orbitals (44 atoms, 8 k-points, spin-polarised, light settings): 58 s on 4 vCPUs (Intel Xeon).", "PBEsol+U relaxation (44 atoms, 24 k-points, spin-polarised, 7 steps): 35 s on 16 vCPUs (Intel Xeon).", "PBEsol+U single point with band energies, 3 runs (44 atoms, 96 k-points, spin-polarised): from 50 s (bands at 30 k-points) to 98 s (bands at 35 k-points) on 16 vCPUs (Intel Xeon), summing to 3.7 min.", "PBEsol+U DFPT Γ-point phonons, permittivity and Born charges with their ground state (44 atoms, 36 k-points, further k-points of its own for the field's response, spin-polarised): 21 min on 16 vCPUs (Intel Xeon).", "Together these used 65 vCPU-hours."]}}